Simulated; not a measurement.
{"formula": "NaBiWTeO8", "space_group": "I-4", "property": "orbital make-up of the electronic states", "method": {"name": "r²SCAN, with Löwdin's projections of the states", "program": "our DFT code", "known_error": "In our tests on 61 crystals, our DFT code and VASP agreed within 0.05 eV on a centre and 1 point on a share nine times in ten, but another choice of orbitals often changes a share by 10 to 60% of itself, and typically moves a centre by 0.1 eV, or by 0.3 for an early metal's d and 0.7 for a metal's p."}, "notes": ["Our DFT code projects the states on free atoms' orbitals, made orthogonal by Löwdin's method, and our own script averages over energy, so counts and shares are approximate.", "A shell's centre is the mean energy of the middle 80% of its filled states, over all its element's atoms, and its marks are the means around their 10% and 90% points. Its count includes its share of the bonds, so a formally empty shell has one too.", "What a shell has below the lowest energy that is counted, as in the 2s bands of N, O and F, is left out, so its count can be short.", "Energies are from the valence-band top, and states are counted down to −12 eV, or −17 for Bi 6s and Te 5s. A shell may have gaps between its marks, so its centre is a mean and needn't be a level. Weight in a distant band can pull a mark far out, and the centre too.", "The shares of the highest filled and the lowest empty state are means over any states that are degenerate with them. Those within 0.3 eV can differ, since a flatter band nearby can outweigh that state.", "The rest of the states lies in shells that aren't named, such as most elements' outer s, or in no orbital, as between the atoms. Most metals' empty p shells aren't projected on, so their neighbours' counts and shares take in part of that weight.", "These states are calculated without spin–orbit coupling, which would split Bi 6p, Te 5p and W 5d.", "The remaining notes are on the crystal's structure and ground state.", "With spin–orbit coupling a gap in r²SCAN is usually too narrow, so it needn't be nearer the real one than the gap without."], "values": {"filled_shells": {"Bi 6s": {"electrons_per_atom": 1.8, "centre_eV": -7.53, "lower_mark_eV": -9.8, "upper_mark_eV": -0.3}, "Bi 6p": {"electrons_per_atom": 1.1, "centre_eV": -3.93, "lower_mark_eV": -5.6, "upper_mark_eV": -1.8}, "W 5d": {"electrons_per_atom": 3.1, "centre_eV": -3.73, "lower_mark_eV": -4.9, "upper_mark_eV": -2.4}, "Te 5s": {"electrons_per_atom": 0.7, "centre_eV": -8.73, "lower_mark_eV": -9.8, "upper_mark_eV": -7.5}, "Te 5p": {"electrons_per_atom": 1.3, "centre_eV": -4.73, "lower_mark_eV": -5.3, "upper_mark_eV": -2.8}, "O 2p": {"electrons_per_atom": 4.9, "centre_eV": -2.26, "lower_mark_eV": -5.0, "upper_mark_eV": -0.5}}, "shares_within_0.3_eV_of_the_valence_band_top_percent": {"O 2p": 83, "Bi 6s": 12, "W 5d": 1, "Te 5p": 1, "the rest": 3}, "shares_within_0.3_eV_of_the_conduction_band_bottom_percent": {"O 2p": 44, "Te 5s": 29, "Bi 6p": 11, "W 5d": 4, "the rest": 11}, "shares_of_the_highest_filled_state_percent": {"O 2p": 80, "Bi 6s": 15, "W 5d": 1, "the rest": 2}, "shares_of_the_lowest_empty_state_percent": {"O 2p": 42, "Te 5s": 27, "Bi 6p": 14, "W 5d": 4, "the rest": 12}}, "structure": {"cell": {"a": 5.3, "c": 11.414}, "sites": [["Na", "2a", 0, 0, 0], ["Bi", "2c", 0, 0.5, 0.25], ["W", "2b", 0, 0, 0.5], ["Te", "2d", 0, 0.5, 0.75], ["O", "8g", 0.1501, 0.238, 0.413], ["O", "8g", 0.1637, 0.742, 0.8355]], "relaxed_in": "r²SCAN", "starting_structure": "a calculated one from the Open Quantum Materials Database"}, "ground_state": {"method": "r²SCAN", "program": "our DFT code", "energy_above_hull_meV_per_atom": 36, "magnetic_order": "none"}, "notes_on_the_results": {"notes": ["The remaining notes are on the crystal's structure and ground state.", "Without spin–orbit coupling, a wide gap in r²SCAN of an oxide of Bi is typically within about 10% of the measured edge of absorption."]}, "run_times": {"this_property": ["Our DFT code, r²SCAN single point with density of states (12 atoms, 5×5×5 k-mesh, 12×12×12 k-mesh for the density of states): 38 s on 16 vCPUs (Intel Xeon)."]}}